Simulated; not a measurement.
{"formula": "Mg3ZnO4", "space_group": "Cmmm", "property": "band gap", "method": {"name": "HSE06, without phonons or spin–orbit coupling, but for the values that name the coupling", "program": "dft"}, "notes": ["Coordinates of k are in the reciprocal axes of the conventional cell."], "structure": {"cell": {"a": 5.965, "b": 8.44, "c": 2.987}, "sites": [["Mg", "2a", 0, 0, 0], ["Mg", "4f", 0.25, 0.25, 0.5], ["Zn", "2b", 0.5, 0, 0], ["O", "4h", 0.2452, 0, 0.5], ["O", "4i", 0, 0.2473, 0]], "relaxed_in": "r²SCAN", "starting_structure": "a calculated one from the Alexandria database"}, "values": {"band_gap_eV": 5.29, "gap_type": "indirect", "valence_top_at": "zone-boundary point k = (0.5, 0.5, 0)", "conduction_bottom_at": "Γ", "least_direct_gap_eV": 5.34, "least_direct_gap_at": "Γ", "band_gap_with_spin_orbit_eV": 5.29}, "ground_state": {"method": "r²SCAN", "program": "dft", "energy_above_hull_meV_per_atom": 24, "band_gap_eV": 4.21, "magnetic_order": "none"}, "notes_on_the_results": {"notes": ["Spin–orbit coupling doesn't change the gap in r²SCAN on this structure, and so is taken not to change HSE06's."], "on_the_method": {"known_error": "In our tests on crystals other than halides to which it gave 4 to 6 eV, HSE06 missed 14 measured band gaps by 0.4 eV on average, nearly always too narrow, and 28 edges of absorption by as much, either way."}}, "run_times": {"this_property": ["HSE06 single point with band energies (8 atoms, 105 k-points, bands at 6 k-points): 9 s on 16 vCPUs (AMD EPYC).", "r²SCAN+SOC single point with band energies (8 atoms, 120 k-points, with a search for the band edges over many further k-points): 4 s on 16 vCPUs (AMD EPYC).", "Together these used 3.5 vCPU-minutes.", "Of these, the runs added for a study of the band edges with spin–orbit coupling (methods run: r²SCAN+SOC) used 64 vCPU-seconds.", "A calculation may also rest on runs that weren't added for it."]}}